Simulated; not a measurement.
{"formula": "Bi2NiAlO6", "space_group": "R3", "property": "lattice thermal conductivity", "of": {"temperature_K": 300}, "method": {"name": "the phonons' Boltzmann equation with three-phonon, four-phonon and isotope scattering but none by spins, and wave-like tunnelling between branches, on forces from r²SCAN+U", "program": "The DFT code, phono3py 4.13 and FourPhonon 1.3, with our own scripts for the force constants", "known_error": "In our test of r²SCAN near 300 K on 44 crystals that are bonded in three dimensions, it lay typically 13% above single crystals' measured values and 50% above polycrystals', and one in ten was off by a factor of 2. None of those was a metal or a magnet, or held hydrogen."}, "notes": ["The crystal is taken as perfectly ordered, and any mixing of its elements on one kind of site, as in a solid solution, would usually lower the conductivity, and greatly if their masses differ widely.", "The conductivity is a mean over directions, for the perfect lattice as it is at 0 K, whether or not that survives to this temperature.", "The strongest bonds set the cubic forces' share, which says little of a loosely held atom.", "The carriers' medians are weighted by the heat that each mode carries, and that of the free path needn't be the product of the other two. These medians follow whichever modes still carry the heat, so more scattering can raise them.", "Branches are counted from the lowest at each wavevector.", "The phonons' mesh has 1,089 wavevectors, and a listed mode's share of the heat is that of all its equivalent wavevectors together. The modes nearest Γ also stand for the longer waves that the mesh misses, so their shares, and those of the lowest frequencies, depend on the mesh.", "Tunnelling between branches is in the conductivity, and is left out of the shares of the heat and of the medians.", "An element's sites are numbered in the order in which the structure lists them.", "The heat capacity and the diffusivity too are the vibrations' alone.", "Wavevectors q are in the reciprocal axes of the conventional cell.", "The vibrations are calculated without spin–orbit coupling, which can shift them with such heavy atoms.", "The remaining notes are on the crystal's structure and ground state.", "In our tests on oxides of divalent Mn or Ni, the gap in r²SCAN with a U was mostly too narrow, by up to 1.8 eV.", "r²SCAN+U can choose the wrong magnetic order, or give one to a crystal that really has none."], "caution": "Some of these results are doubtful; see the notes after them.", "values": {"conductivity_W_per_m_K": 4.2, "conductivity_by_axis_W_per_m_K": {"a": 4.5, "b": 4.5, "c": 3.7}, "isotopically_pure_conductivity_W_per_m_K": 4.2, "conductivity_in_100_nm_grains_W_per_m_K": 2.7, "conductivity_by_axis_within_one_100_nm_grain_W_per_m_K": {"a": 2.9, "b": 2.9, "c": 2.4}, "frequency_below_which_heat_is_carried_in_100_nm_grains_cm-1": {"50%": 57, "90%": 212}, "percent_of_heat_by_the_lowest_three_branches_in_100_nm_grains": 78, "lattice_thermal_diffusivity_mm2_per_s": 1.5, "isochoric_heat_capacity_MJ_per_m3_K": 2.84, "heat_carriers": {"median_free_path_nm": 58, "median_speed_km_per_s": 2.5, "median_lifetime_ps": 21, "percent_of_heat_capacity_that_carries_half_the_heat": 0.43}, "frequency_below_which_heat_is_carried_cm-1": {"50%": 48, "90%": 112}, "percent_of_heat_by_frequency_cm-1": {"0 to 25": 11, "25 to 50": 47, "50 to 75": 26, "75 to 100": 5, "100 to 125": 3, "125 to 150": 0, "150 to 175": 0, "175 to 200": 2, "200 to 225": 1, "225 to 250": 1, "over 250": 4}, "percent_of_heat_by_branch": {"1": 28, "2": 31, "3": 28, "4": 2, "5": 1, "6": 2, "7 to 30": 8}, "modes_that_carry_the_most_heat": [{"branch": 3, "at": "q = (1/11, 0, 0)", "equivalent_wavevectors": 6, "frequency_cm-1": 35, "speed_km_per_s": 5.2, "lifetime_ps": 45, "percent_of_heat": 9.4}, {"branch": 2, "at": "q = (1/11, 0, 0)", "equivalent_wavevectors": 6, "frequency_cm-1": 19, "speed_km_per_s": 2.8, "lifetime_ps": 74, "percent_of_heat": 4.5}, {"branch": 1, "at": "q = (1/11, 0, 0)", "equivalent_wavevectors": 6, "frequency_cm-1": 17, "speed_km_per_s": 2.8, "lifetime_ps": 76, "percent_of_heat": 4.5}, {"branch": 3, "at": "q = (1/11, 0, 1/3)", "equivalent_wavevectors": 6, "frequency_cm-1": 49, "speed_km_per_s": 4.2, "lifetime_ps": 21, "percent_of_heat": 3.1}, {"branch": 1, "at": "q = (0, 1/11, 1/3)", "equivalent_wavevectors": 6, "frequency_cm-1": 29, "speed_km_per_s": 2.6, "lifetime_ps": 55, "percent_of_heat": 3.1}, {"branch": 3, "at": "q = (0, 1/11, 1/3)", "equivalent_wavevectors": 6, "frequency_cm-1": 48, "speed_km_per_s": 4.2, "lifetime_ps": 17, "percent_of_heat": 2.6}, {"branch": 2, "at": "q = (0, 1/11, 1/3)", "equivalent_wavevectors": 6, "frequency_cm-1": 30, "speed_km_per_s": 2.7, "lifetime_ps": 40, "percent_of_heat": 2.5}, {"branch": 3, "at": "q = (0, 0, 1/3)", "equivalent_wavevectors": 2, "frequency_cm-1": 35, "speed_km_per_s": 4.0, "lifetime_ps": 42, "percent_of_heat": 2.5}], "heat_capacity_weighted_anharmonic_linewidth_percent_of_frequency": 3.0, "cubic_forces_at_classical_thermal_displacements_percent_of_harmonic": 16, "four_phonon_percent_of_heat_carrying_phonons_scattering": 6, "tunnelling_percent_of_conductivity": 8}, "structure": {"cell": {"a": 5.437, "c": 13.772}, "sites": [["Bi", "3a", 0, 0, 0], ["Bi", "3a", 0, 0, 0.5083], ["Al", "3a", 0, 0, 0.2238], ["Ni", "3a", 0, 0, 0.7253], ["O", "9b", 0.0991, 0.3367, 0.2909], ["O", "9b", 0.0914, 0.7271, 0.797]], "relaxed_in": "r²SCAN+U (U = 2.4 eV on Ni)", "starting_structure": "a guess, made by putting other elements into a known structure and scaling its cell"}, "ground_state": {"method": "r²SCAN+U", "program": "dft", "energy_above_hull_meV_per_atom": 89, "magnetic_order": "antiferromagnetic", "kind_of_order_is_decided_in_this_method": false}, "notes_on_the_results": {"notes": ["The force constants were fitted to the forces in 70 randomly displaced supercells, without the long-range forces of Born charges, which couldn't be calculated.", "The forces are those of the antiferromagnetic state that was calculated, at 0 K. Its spins or orbitals then have less symmetry than the crystal, so the fit averages the force constants over their domains, and misses the harmonic forces by 4.2%. Heat that the spins carry is left out, and so is their scattering of phonons. That scattering would lower the lattice's part, above all where the spins are disordered. In our test at 300 K, MnF₂, MnO and MnTe, and NiO and Fe₂O₃ with a U, came out at 0.7 to 1.4 times their measured conductivities, but Cr₂O₃ at 3.4 times.", "The conductivity would be 6% higher without four-phonon scattering, and unchanged in the relaxation-time approximation.", "Our own correction for the longest sound waves, which phono3py's mesh samples poorly, gives 15% of the conductivity.", "The grains' walls are taken to scatter every phonon. The conductivity in grains includes 0.35 W/(m K) of tunnelling, which was calculated again with the walls' scattering added to the modes' widths. The values by axis within one grain include tunnelling.", "Tunnelling isn't calculated again for the mean values without four-phonon scattering and with one isotope of each element, but is held at 0.35 W/(m K).", "By the fitted force constants, the lowest optical mode at Γ is 103 cm⁻¹, moving the atoms mostly perpendicular to c, with 88% of its kinetic energy on Bi (57% on Bi1 and 31% on Bi2); and the lowest mode of the waves that double the cell, at q = (0, 1/2, 1), is 65 cm⁻¹, moving the atoms mostly perpendicular to c, with 96% of its kinetic energy on Bi (68% on Bi1 and 28% on Bi2). A mode can be low because its atoms are heavy, so these shares needn't show which atom is held most loosely.", "A separate calculation of its harmonic spectrum, by frozen waves, found no imaginary mode at its own wavevectors.", "The remaining notes are on the crystal's structure and ground state.", "The magnetic order is undecided, since the states that were compared may fill their orbitals differently."]}, "run_times": {"this_property": ["Drawing of randomly displaced supercells: 2 s on 4 vCPUs (AMD EPYC).", "r²SCAN+U single point, 74 runs (spin-polarised): from 48 s (60 atoms, 3×3×3 k-mesh) to 4.4 min (100 atoms, 30 k-points) on 16 vCPUs, summing to 2.6 h.", "PBEsol+U single point, 4 runs (20 atoms, spin-polarised): from 9 s (24 k-points, light settings) to 15 s (48 k-points) on 4 vCPUs (AMD EPYC), summing to 52 s.", "PBEsol+U single point (20 atoms, 432 k-points, spin-polarised): 58 s on 16 vCPUs (Intel Xeon).", "PBEsol+U search for the lowest filling of the orbitals, 2 runs (20 atoms, 12 k-points, spin-polarised, light settings): 7 s each on 4 vCPUs (AMD EPYC).", "PBEsol+U relaxation, 2 runs (20 atoms, spin-polarised): 28 s (96 k-points, 7 steps) and 31 s (196 k-points, 2 steps) on 16 vCPUs (AMD EPYC).", "PBEsol+U single point with band energies, 2 runs (20 atoms, 432 k-points, spin-polarised): 48 s (bands at 74 k-points) and 2.4 min (bands at 437 k-points) on 16 vCPUs (AMD EPYC).", "phono3py and FourPhonon, phonon Boltzmann transport with three-phonon scattering and randomly sampled four-phonon processes, after a fit of force constants to given forces (10 atoms, 1,089 three-phonon q-points): 4.1 min on 16 vCPUs (AMD EPYC).", "Together these used 45 vCPU-hours."]}}